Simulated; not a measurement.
{"formula": "CrSb2F12", "space_group": "P-1", "property": "relaxed structure and formation energy", "method": {"name": "r²SCAN+U+rVV10 (U = 1 eV on Cr)", "program": "dft", "known_error": "On oxides and halides with a U in our tests, it missed measured formation enthalpies by 0.03 eV per atom and volumes by 2% on average; but in 131 F-rich crystals, r²SCAN+rVV10, mostly without a U, made every volume smaller than the measured one, by 6% on average. Its competing phases and elements may have used any of our builds. Put on one zero, their energies agreed within 0.13 meV per atom in nine of ten, but about one magnetic run in fifty ended in another state."}, "notes": ["The values with spin–orbit coupling rest on a further run, with no atom moved and the spins started along c. All the others leave it out.", "The hull is built from a list of measured and predicted phases of these elements, in the same method. Most of those were relaxed by a learned potential and then loosely by DFT, which in a few left the potential's cell as it was.", "The energies of the metals with a U, and of O₂, F₂ and Cl₂, each have a shift that is fitted to measured formation enthalpies.", "In our tests on fluorides of Cr and Co, the method favoured the metal's higher valence by about 0.2 eV per metal atom, which bears on the energy above the hull.", "A label such as F1 counts that element's sites, in the structure's order.", "The formation energy is relative to Cr's fitted energy, rhombohedral Sb and F₂'s fitted energy.", "Our list of phases has no other structure of this formula, so none was compared.", "In our tests on five chlorides and bromides, the gap in r²SCAN with a U was up to 1.5 eV too narrow. We have tested no fluoride, whose gap may be several eV too narrow.", "r²SCAN+U+rVV10 can choose the wrong magnetic order, or give one to a crystal that really has none."], "caution": "Some of these results are doubtful; see the notes after them.", "values": {"formation_energy_eV_per_atom": -2.524, "energy_above_hull_meV_per_atom": 80, "band_gap_eV": 1.29, "gap_is_direct": true, "least_direct_gap_eV": 1.29, "density_g_per_cm3": 4.41, "volume_Å3_per_atom": 13.14, "magnetic_order": "ferromagnetic", "kind_of_order_is_decided_in_this_method": false, "net_moment_μB_per_formula_unit": 4.0, "formation_energy_with_spin_orbit_eV_per_atom": -2.518, "band_gap_with_spin_orbit_eV": 1.29, "dimensions_of_bonding": 2, "is_polar": false, "nearest_neighbours_Å": {"Sb–F": 1.85, "Cr–F": 2.0}, "neighbours": {"Cr": "6 F (2 at 2.00, 2 at 2.03 and 2 at 2.29 Å) [CrF₆ octahedron, uneven bonds, angles 85 to 95°]", "Sb": "6 F at 1.85 to 1.97 Å [SbF₆ octahedron, angles 83 to 97°]", "F1 and F3": "1 Sb at 1.96 to 1.97 Å and 1 Cr at 2.00 to 2.03 Å (Sb–F–Cr 137 to 140°)", "F2, F4 and F6": "1 Sb at 1.85 to 1.86 Å", "F5": "1 Sb at 1.92 Å and 1 Cr at 2.29 Å (Sb–F–Cr 133°)"}, "shortest_distances_of_other_pairs_Å": {"Cr–Sb": 3.7}, "lowest_mixture_of_other_formulas": [{"formula": "Sb7F29", "space_group": "P2_1/c", "share_of_atoms": 0.4, "formation_energy_eV_per_atom": -2.47, "structure_is_from": "the Materials Project"}, {"formula": "SbF5", "space_group": "I4/m", "share_of_atoms": 0.333, "formation_energy_eV_per_atom": -2.413, "structure_is_by_analogy": true}, {"formula": "CrF3", "space_group": "R-3c", "share_of_atoms": 0.267, "formation_energy_eV_per_atom": -3.045, "structure_is_from": "the Materials Project"}], "energy_above_that_mixture_meV_per_atom": 80}, "structure": {"cell": {"a": 4.992, "b": 5.357, "c": 8.465, "alpha": 74.78, "beta": 89.08, "gamma": 65.21}, "sites": [["Cr", "1a", 0, 0, 0], ["Sb", "2i", 0.255, 0.5174, 0.7315], ["F", "2i", -0.0098, 0.7421, 0.8685], ["F", "2i", 0.0276, 0.2621, 0.4481], ["F", "2i", 0.0434, 0.2761, 0.7963], ["F", "2i", 0.4443, 0.7568, 0.7119], ["F", "2i", 0.5005, 0.7219, 0.0647], ["F", "2i", 0.4794, 0.7344, 0.3735]], "relaxed_in": "r²SCAN+U+rVV10 (U = 1 eV on Cr)", "before_relaxation": {"source": "a guess, made by putting other elements into another crystal's structure, and relaxing or resizing it with learned potentials", "space_group": "P-1", "cell": {"a": 5.12, "b": 5.397, "c": 8.765, "alpha": 74.39, "beta": 89.49, "gamma": 64.01}, "sites": [["Cr", "1a", 0, 0, 0], ["Sb", "2i", 0.2663, 0.5093, 0.7371], ["F", "2i", 0.0198, 0.726, 0.8762], ["F", "2i", 0.0291, 0.2666, 0.433], ["F", "2i", 0.0799, 0.2549, 0.8093], ["F", "2i", 0.4434, 0.7533, 0.7093], ["F", "2i", 0.4779, 0.7341, 0.0657], ["F", "2i", 0.4803, 0.7421, 0.3675]]}}, "notes_on_the_results": {"notes": ["DFT reaches this structure both by itself and after a learned potential has taken the relaxation's first steps. No distortion of lower symmetry was looked for, except any that an order of spins or orbitals brings, so the crystal may be unstable against one.", "Another state ties with parallel spins, which are shown by convention.", "The lowest orders that were compared lie within 1 meV per magnetic atom of each other, so in this method the crystal would order only below about 10 K, if at all, unless other pairs of spins couple more strongly.", "Through its 6 F, Cr shares corners with 6 Sb. Through its 6 F, Sb shares corners with 3 Cr.", "The strongest bonds, judged by their lengths, form layers, and the shortest contact between those is F–F at 2.77 Å.", "The magnetic order is undecided, since the lowest states are too close to rank with confidence.", "The gap depends on the order: in r²SCAN+U+rVV10 and on the same k-points, another state, with opposed spins and no net moment, has a gap that is 0.09 eV wider.", "Occupations of the d shells' natural orbitals, out of 1 for each spin, with U = 1 eV on Cr: Cr, majority 0.99, 0.98 × 2, 0.95, 0.15 and minority 0.11, 0.07, 0.04, 0.03 × 2.", "The electrons with a U may settle in several states, and this is the lowest that a search found in this cell.", "The band gap is direct, at Γ. Both edges of the gap belong to the majority spin. The valence bands are as high at the zone-boundary point k = (0, 0, 0.5), to within 0.01 eV. Here k is in the reciprocal axes of the conventional cell."]}, "run_times": {"relaxation_and_ground_state": ["The learned potential PET-OMat, first guess at the structure, which DFT may not use (15 atoms): 13 s on 4 vCPUs (AMD EPYC).", "r²SCAN+U+rVV10 single point, 11 runs (spin-polarised): from 7 s to 11 s (both of those: 30 atoms, 16 k-points, light settings) on 16 vCPUs (AMD EPYC), summing to 1.7 min.", "r²SCAN+U+rVV10 single point, 4 runs (15 atoms, spin-polarised, light settings): from 12 s (30 k-points) to 15 s (32 k-points) on 4 vCPUs (AMD EPYC), summing to 55 s.", "r²SCAN+U+rVV10 search for the lowest filling of the orbitals, 3 runs (15 atoms, spin-polarised, light settings): from 21 s to 24 s (both of those: 18 k-points) on 4 vCPUs (AMD EPYC), summing to 69 s.", "r²SCAN+U+rVV10 relaxation, 6 runs (spin-polarised): from 10 s (15 atoms, 48 k-points, 2 steps) to 38 s (30 atoms, 112 k-points, 2 steps) on 16 vCPUs (AMD EPYC), summing to 2.4 min.", "r²SCAN+U+rVV10 single point with band energies, 3 runs (15 atoms, spin-polarised): from 9 s (32 k-points, bands at 17 k-points) to 31 s (224 k-points, bands at 192 k-points) on 16 vCPUs (AMD EPYC), summing to 58 s.", "r²SCAN+U+rVV10+SOC single point with band energies (15 atoms, 32 k-points, bands at 17 k-points): 17 s on 16 vCPUs (AMD EPYC).", "Together these used 94 vCPU-minutes."]}}